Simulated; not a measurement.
{"formula": "C9H10AgClN6O4", "space_group": "P-1", "property": "Bader charges", "method": {"name": "r²SCAN+rVV10, with Bader's analysis of the density", "program": "our DFT code", "known_error": "In our tests on over 100 crystals, our DFT code's and VASP's mean charges of an element differed by 0.01 e in the median, and by about 0.3 e at most, in perchlorates, where our DFT code's match a calculation with all the electrons."}, "notes": ["Sites are numbered by element in the order of the structure's list, and are given only where an element's atoms differ by 0.05 e or more.", "A Bader charge is not an oxidation state: in a salt it's usually smaller, and in an alloy it also counts how the atoms share the space.", "Our own script averages the atoms' charges, and gives any maximum of the density on a bond between two like atoms of a non-metal or metalloid to those atoms.", "The remaining notes are on the crystal's structure and ground state.", "r²SCAN+rVV10 puts Cu's and Ag's filled d levels too high, so such a compound's gap is typically 0.6 to 1.1 eV too narrow, and can close."], "structure": {"cell": {"a": 6.202, "b": 10.625, "c": 11.341, "alpha": 111.82, "beta": 99.64, "gamma": 91.47}, "sites": [["Ag", "2i", 0.1673, 0.1101, 0.093], ["C", "2i", 0.0606, 0.6351, 0.942], ["C", "2i", 0.1472, 0.1369, 0.394], ["C", "2i", 0.2573, 0.1195, 0.5085], ["C", "2i", 0.2764, 0.5316, 0.6046], ["C", "2i", 0.275, 0.8156, 0.0389], ["C", "2i", 0.3058, 0.1517, 0.8374], ["C", "2i", 0.4105, 0.6364, 0.7157], ["C", "2i", 0.41, 0.2812, 0.8927], ["C", "2i", 0.42, 0.0423, 0.8463], ["O", "2i", 0.0195, 0.3503, 0.7293], ["O", "2i", 0.2316, 0.8321, 0.2927], ["O", "2i", 0.2282, 0.7642, 0.469], ["O", "2i", 0.36, 0.621, 0.2845], ["N", "2i", 0.0623, 0.1526, 0.3024], ["N", "2i", 0.071, 0.7713, 0.973], ["N", "2i", 0.2433, 0.5897, 0.9834], ["N", "2i", 0.3724, 0.9422, 0.0929], ["N", "2i", 0.3804, 0.7056, 0.0454], ["N", "2i", 0.484, 0.2786, 0.1954], ["H", "2i", 0.0849, 0.4329, 0.1125], ["H", "2i", 0.2045, 0.5772, 0.5372], ["H", "2i", 0.1362, 0.1347, 0.7881], ["H", "2i", 0.1485, 0.486, 0.6359], ["H", "2i", 0.1866, 0.0272, 0.5139], ["H", "2i", 0.2426, 0.2079, 0.5942], ["H", "2i", 0.339, 0.3733, 0.8931], ["H", "2i", 0.3781, 0.4521, 0.5591], ["H", "2i", 0.3405, 0.9392, 0.8024], ["H", "2i", 0.4306, 0.1099, 0.5039], ["Cl", "2i", 0.2009, 0.7165, 0.3291]], "relaxed_in": "r²SCAN+rVV10", "starting_structure": "a measured one from the Crystallography Open Database"}, "values": {"mean_charges_e": {"Ag": 0.65, "C": 0.65, "O": -1.06, "N": -1.15, "H": 0.14, "Cl": 3.3}, "charges_of_unlike_sites_e": {"C1": 1.09, "C2": 0.97, "C3": 0.06, "C4": 0.05, "C5": 1.64, "C6": 0.04, "C7": 0.99, "C8": 0.45, "C9": 0.57, "N1": -1.35, "N2": -1.27, "N3": -0.7, "N4": -1.3, "N5": -0.94, "N6": -1.36, "H1": 0.17, "H2": 0.12, "H3": 0.14, "H4": 0.13, "H5": 0.1, "H6": 0.12, "H7": 0.21, "H8": 0.1, "H9": 0.14, "H10": 0.12}, "mean_basin_volumes_Å3": {"Ag": 20.1, "C": 9.6, "O": 16.7, "N": 15.6, "H": 5.8, "Cl": 5.4}}, "ground_state": {"method": "r²SCAN+rVV10", "program": "our DFT code", "energy_above_hull_meV_per_atom": 532, "magnetic_order": "none"}, "notes_on_the_results": {"notes": ["The basins leave out 3% of the cell, where the density is under 0.001 electrons per bohr³.", "The remaining notes are on the crystal's structure and ground state.", "Its volume ends 6% smaller than in the measured structure from which it began. The calculation leaves out thermal and zero-point expansion."]}, "run_times": {"this_property": ["Our DFT code, r²SCAN+rVV10 single point with Bader charges (62 atoms, 60 k-points): 85 s on 16 vCPUs (Intel Xeon)."]}}